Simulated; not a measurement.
{"formula": "CuAsOSe", "space_group": "P2_1", "property": "phonon spectrum", "method": {"name": "harmonic phonons by finite displacements in r²SCAN", "program": "The DFT code for the forces and phonopy 4.13 for the interpolation, with our own scripts for the force constants and sums", "known_error": "In our tests of r²SCAN on insulators without moments, the highest optical frequency at Γ, without any longitudinal shift, was typically 1.3% from the measured one (91 crystals) and the entropy at 298 K 1.2% (62), with nine in ten within about 6 and 4%, but one soft polar mode was 30% too low."}, "notes": ["The force constants are from frozen waves at 8 distinct wavevectors, on a superlattice that is at least 8 Å across.", "The LO–TO splitting is from Born charges and ε∞ found by perturbation theory with r²SCAN.", "The optical frequencies at Γ are without the shift of the longitudinal modes.", "The sums over the modes are given whether or not the crystal survives to each temperature, and leave out anharmonicity and thermal expansion.", "An instability between the calculated wavevectors could be missed, as could a weak one to a uniform strain.", "The Debye temperature is that of a Debye spectrum with the same mean frequency, and can lie far from the usual one, which rests on the sound waves.", "The dispersion's lines are in the reciprocal axes of the conventional cell, and run from Γ up to the wave that doubles the primitive cell. A point with * is interpolated, which is least sure for the lowest branches, and can make a real mode imaginary. At ζ = 0 the longitudinal modes have their shift for that direction. On a superlattice under 10 Å across, a low mode with * can be off by half or more, as one was in our test of HfVGe. Here the interpolation may well make the lowest modes too soft.", "A negative frequency is an imaginary one.", "Wavevectors q are in the reciprocal axes of the conventional cell.", "The remaining notes are on the crystal's structure and ground state.", "r²SCAN puts Cu's and Ag's filled d levels too high, so such a compound's gap is typically 0.6 to 1.1 eV too narrow, and can close."], "caution": "Some of these results are doubtful; see the notes after them.", "values": {"has_imaginary_modes": false, "highest_frequency_cm-1": 790, "optical_frequencies_at_gamma_cm-1": [31, 38, 40, 52, 61, 64, 67, 72, 76, 80, 88, 90, 94, 96, 99, 112, 113, 136, 146, 152, 152, 170, 172, 179, 185, 186, 196, 210, 216, 222, 227, 240, 242, 250, 270, 291, 361, 472, 474, 476, 551, 591, 627, 683, 760], "highest_longitudinal_frequency_at_gamma_cm-1": 790, "frequencies_at_zone_boundary_cm-1": {"q = (0, 0, 1/2)": [19, 21, 26, 34, 35, 43, 51, 57, 58, 64, 69, 77, 83, 83, 95, 98, 100, 100, 110, 112, 135, 142, 146, 160, 170, 175, 182, 186, 188, 193, 210, 218, 222, 228, 241, 245, 254, 270, 291, 368, 473, 474, 477, 565, 591, 675, 685, 790], "q = (1/2, 0, 1/2)": [20, 26, 34, 38, 50, 52, 56, 60, 66, 66, 67, 77, 85, 87, 93, 94, 95, 104, 113, 116, 135, 145, 152, 156, 160, 172, 181, 182, 185, 195, 218, 223, 225, 227, 234, 242, 252, 265, 289, 361, 471, 477, 478, 560, 591, 624, 688, 762], "q = (1/2, 0, 0)": [27, 33, 38, 43, 44, 50, 54, 62, 64, 67, 68, 76, 78, 87, 90, 91, 104, 107, 114, 115, 138, 140, 146, 159, 159, 171, 183, 186, 186, 196, 216, 219, 227, 228, 237, 241, 252, 265, 290, 359, 471, 477, 478, 566, 591, 626, 686, 763], "q = (1/2, 1/2, 1/2)": [37, 37, 50, 50, 59, 59, 67, 67, 76, 76, 84, 84, 89, 89, 93, 93, 103, 103, 112, 112, 143, 143, 165, 165, 173, 173, 181, 181, 185, 185, 214, 214, 228, 228, 242, 242, 251, 251, 335, 335, 470, 470, 515, 515, 599, 599, 755, 755], "q = (1/2, 1/2, 0)": [41, 41, 54, 54, 58, 58, 68, 68, 75, 75, 81, 81, 88, 88, 94, 94, 104, 104, 114, 114, 140, 140, 166, 166, 173, 173, 179, 179, 186, 186, 213, 213, 227, 227, 242, 242, 251, 251, 335, 335, 470, 470, 515, 515, 600, 600, 756, 756], "q = (0, 1/2, 0)": [42, 42, 53, 53, 64, 64, 68, 68, 75, 75, 84, 84, 91, 91, 97, 97, 109, 109, 113, 113, 140, 140, 164, 164, 170, 170, 181, 181, 188, 188, 215, 215, 227, 227, 240, 240, 250, 250, 335, 335, 473, 473, 511, 511, 599, 599, 756, 756], "q = (0, 1/2, 1/2)": [44, 44, 55, 55, 61, 61, 68, 68, 78, 78, 84, 84, 89, 89, 96, 96, 108, 108, 118, 118, 134, 134, 167, 167, 172, 172, 178, 178, 188, 188, 215, 215, 227, 227, 240, 240, 250, 250, 334, 334, 473, 473, 511, 511, 600, 600, 756, 756]}, "dispersion_cm-1": {"(ζ, 0, 0)": {"ζ = 0": [0, 0, 0, 32, 40, 40, 52, 61, 65, 67, 72, 77, 80, 88, 90, 94, 97, 99, 112, 116, 137, 146, 151, 152, 169, 172, 179, 185, 188, 196, 216, 216, 224, 227, 240, 243, 251, 270, 291, 361, 474, 474, 476, 570, 591, 632, 683, 763], "ζ = 1/4*": [17, 27, 32, 38, 40, 44, 53, 58, 63, 69, 70, 78, 82, 85, 87, 92, 102, 104, 109, 118, 137, 143, 147, 157, 165, 172, 180, 186, 187, 196, 216, 220, 223, 228, 239, 243, 251, 267, 290, 360, 472, 476, 477, 567, 591, 627, 686, 762], "ζ = 1/2": [27, 33, 38, 43, 44, 50, 54, 62, 64, 67, 68, 76, 78, 87, 90, 91, 104, 107, 114, 115, 138, 140, 146, 159, 159, 171, 183, 186, 186, 196, 216, 219, 227, 228, 237, 241, 252, 265, 290, 359, 471, 477, 478, 566, 591, 626, 686, 763]}, "(0, ζ, 0)": {"ζ = 0": [0, 0, 0, 31, 38, 41, 52, 61, 64, 67, 72, 77, 80, 88, 90, 94, 96, 101, 112, 113, 136, 146, 152, 152, 172, 174, 179, 185, 186, 196, 210, 217, 223, 230, 240, 242, 250, 271, 291, 361, 472, 475, 487, 551, 616, 627, 688, 760], "ζ = 1/4*": [-16, 32, 40, 42, 54, 58, 62, 64, 70, 71, 78, 85, 87, 92, 93, 95, 98, 106, 114, 116, 138, 142, 152, 160, 166, 175, 181, 182, 186, 191, 212, 216, 225, 228, 238, 241, 256, 256, 311, 351, 473, 473, 493, 536, 608, 608, 717, 765], "ζ = 1/2": [42, 42, 53, 53, 64, 64, 68, 68, 75, 75, 84, 84, 91, 91, 97, 97, 109, 109, 113, 113, 140, 140, 164, 164, 170, 170, 181, 181, 188, 188, 215, 215, 227, 227, 240, 240, 250, 250, 335, 335, 473, 473, 511, 511, 599, 599, 756, 756]}, "(0, 0, ζ)": {"ζ = 0": [0, 0, 0, 31, 39, 40, 52, 61, 64, 67, 72, 77, 80, 88, 91, 94, 97, 99, 112, 113, 138, 146, 151, 152, 169, 175, 182, 185, 186, 196, 211, 216, 223, 227, 240, 245, 254, 270, 291, 368, 473, 474, 476, 565, 591, 675, 683, 790], "ζ = 1/4*": [12, 13, 22, 30, 37, 42, 51, 58, 62, 66, 72, 77, 82, 84, 91, 97, 99, 102, 107, 115, 136, 146, 146, 157, 170, 175, 182, 186, 186, 194, 210, 217, 223, 228, 241, 245, 254, 270, 291, 368, 473, 474, 476, 565, 591, 675, 684, 790], "ζ = 1/2": [19, 21, 26, 34, 35, 43, 51, 57, 58, 64, 69, 77, 83, 83, 95, 98, 100, 100, 110, 112, 135, 142, 146, 160, 170, 175, 182, 186, 188, 193, 210, 218, 222, 228, 241, 245, 254, 270, 291, 368, 473, 474, 477, 565, 591, 675, 685, 790]}}, "density_of_states": {"bin_width_cm-1": 40, "percent_of_modes": [5, 18, 18, 6, 14, 10, 7, 1, 2, 0, 0, 5, 2, 2, 2, 2, 0, 1, 1, 2]}, "mean_frequency_cm-1": 216, "mean_frequency_by_element_cm-1": {"Cu": 109, "As": 199, "O": 414, "Se": 142}, "debye_temperature_of_the_mean_frequency_K": 414, "widest_gap_cm-1": 98, "branch_groups": [{"branches": 20, "range_cm-1": [0, 118], "kinetic_energy_percent": {"Cu": 43, "Se": 24, "As": 24}}, {"branches": 10, "range_cm-1": [131, 196], "kinetic_energy_percent": {"Se": 47, "Cu": 21, "As": 19, "O": 12}}, {"branches": 8, "range_cm-1": [210, 271], "kinetic_energy_percent": {"As": 41, "Se": 31, "Cu": 17, "O": 11}}, {"branches": 2, "range_cm-1": [289, 370], "kinetic_energy_percent": {"O": 63, "As": 36}}, {"branches": 4, "range_cm-1": [468, 578], "kinetic_energy_percent": {"O": 76, "As": 24}}, {"branches": 4, "range_cm-1": [591, 790], "kinetic_energy_percent": {"O": 91}}], "zero_point_energy_meV_per_atom": 40.1, "vibrational_free_energy_meV_per_atom": {"50 K": 39, "100 K": 34, "200 K": 13, "298 K": -17, "600 K": -152, "1000 K": -389}, "vibrational_entropy_J_per_K_mol_atoms": {"50 K": 5.6, "100 K": 13.7, "200 K": 25.7, "298 K": 34.1, "600 K": 50.4, "1000 K": 62.8}, "isochoric_heat_capacity_J_per_K_mol_atoms": {"50 K": 8.4, "100 K": 14.7, "200 K": 19.9, "298 K": 22.0, "600 K": 24.1, "1000 K": 24.6}, "isochoric_specific_heat_at_298_K_J_per_g_K": 0.377, "mean_on_site_force_constant_N_per_m": {"Cu": 58, "As": 270, "O": 210, "Se": 114}, "rms_displacement_along_one_axis_at_298_K_Å": null, "rms_displacement_along_one_axis_at_0_K_Å": null, "rms_displacement_by_axis_at_298_K_Å": null}, "structure": {"cell": {"a": 6.428, "b": 4.37, "c": 10.616, "beta": 89.7}, "sites": [["Cu", "2a", 0.028, 0, 0.0753], ["Cu", "2a", 0.3506, 0.764, 0.9642], ["As", "2a", 0.1614, 0.368, 0.4606], ["As", "2a", 0.3985, 0.1249, 0.707], ["O", "2a", 0.0958, 0.973, 0.4816], ["O", "2a", 0.3003, 0.4248, 0.6058], ["Se", "2a", 0.0804, 1.0129, 0.8377], ["Se", "2a", 0.4117, 0.9856, 0.1618]], "relaxed_in": "r²SCAN", "starting_structure": "a calculated one from the Open Quantum Materials Database"}, "ground_state": {"method": "r²SCAN", "program": "dft", "energy_above_hull_meV_per_atom": 83, "magnetic_order": "none"}, "notes_on_the_results": {"notes": ["No mode is imaginary at the wavevectors that were calculated. Between them the interpolation dips to 21i cm⁻¹ in a few modes, which is probably its own error. Calculated directly at q = (0, 1/5, 0), where it gave 21i, the lowest mode is 21 cm⁻¹.", "The zone's boundary is listed only where a wave doubles the cell. The softest mode there has 43% of its kinetic energy on Cu, 42% on Se and 14% on As.", "The displacements are unsettled and may be far off, and the sums at 50 to 200 K are less sure than the rest, since they rest on the longest waves, which the interpolation makes too soft.", "The remaining notes are on the crystal's structure and ground state.", "The crystal's relaxation moved far from the starting structure."]}, "run_times": {"this_property": ["r²SCAN single point, 242 runs: from 13 s (16 atoms, 192 k-points) to 11 min (80 atoms, 48 k-points) on 16 vCPUs, summing to 7.1 h.", "r²SCAN DFPT permittivity and Born charges with their ground state (16 atoms, 80 k-points, further k-points of its own for the field's response): 69 s on 16 vCPUs (AMD EPYC).", "phonopy, phonon spectrum and thermal properties from given force constants (16 atoms): 6 s on 4 vCPUs (AMD EPYC).", "phonopy, phonon density of states from given force constants (16 atoms): 4 s on 4 vCPUs (AMD EPYC).", "phonopy, phonon dispersion from given force constants (16 atoms): 2 s on 4 vCPUs (AMD EPYC).", "Together these used 113 vCPU-hours."]}}